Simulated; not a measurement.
{"formula": "C13H20O6S", "space_group": "P-1", "property": "Bader charges", "method": {"name": "r²SCAN+rVV10, with Bader's analysis of the density", "program": "our DFT code", "known_error": "In our tests on over 100 crystals, our DFT code's and VASP's mean charges of an element differed by 0.01 e in the median, and by about 0.3 e at most, in perchlorates, where our DFT code's match a calculation with all the electrons."}, "notes": ["Sites are numbered by element in the order of the structure's list, and are given only where an element's atoms differ by 0.05 e or more.", "A Bader charge is not an oxidation state: in a salt it's usually smaller, and in an alloy it also counts how the atoms share the space.", "Our own script averages the atoms' charges, and gives any maximum of the density on a bond between two like atoms of a non-metal or metalloid to those atoms.", "The remaining notes are on the crystal's structure and ground state.", "In a crystal of molecules, the gap in r²SCAN+rVV10 was typically 35 to 45% narrower than by G₀W₀ in our tests."], "values": {"mean_charges_e": {"C": 0.22, "H": 0.1, "O": -1.25, "S": 2.56}, "charges_of_unlike_sites_e": {"C1": 0.01, "C2": 0.0, "C3": 0.03, "C4": 0.03, "C5": -0.17, "C6": 0.04, "C7": 0.48, "C8": 1.66, "C9": 0.49, "C10": -0.01, "C11": 0.5, "C12": 0.01, "C13": -0.18, "H1": 0.01, "H2": 0.01, "H3": 0.03, "H4": 0.11, "H5": 0.02, "H6": 0.02, "H7": 0.06, "H8": 0.07, "H9": 0.0, "H10": 0.04, "H11": 0.01, "H12": 0.65, "H13": 0.06, "H14": 0.62, "H15": 0.1, "H16": 0.03, "H17": 0.06, "H18": 0.03, "H19": 0.1, "H20": 0.03, "O1": -1.25, "O2": -1.08, "O3": -1.22, "O4": -1.17, "O5": -1.38, "O6": -1.39}, "mean_basin_volumes_Å3": {"C": 7.2, "H": 5.7, "O": 16.2, "S": 6.8}}, "structure": {"cell": {"a": 7.244, "b": 9.114, "c": 9.751, "alpha": 97.06, "beta": 97.04, "gamma": 95.84}, "sites": [["C", "2i", 0.0047, 0.1464, 0.3853], ["C", "2i", 0.0427, 0.6073, 0.7052], ["C", "2i", 0.0882, 0.2894, 0.0255], ["C", "2i", 0.1239, 0.7687, 0.7032], ["C", "2i", 0.1253, 0.1613, 0.9195], ["C", "2i", 0.1708, 0.4113, 0.2852], ["C", "2i", 0.2079, 0.182, 0.3607], ["C", "2i", 0.2242, 0.5752, 0.2819], ["C", "2i", 0.2234, 0.3071, 0.1609], ["C", "2i", 0.2702, 0.3469, 0.4086], ["C", "2i", 0.335, 0.0788, 0.4235], ["C", "2i", 0.4219, 0.3559, 0.1304], ["C", "2i", 0.4946, 0.2409, 0.0302], ["H", "2i", -0.0013, 0.1773, 0.4967], ["H", "2i", 0.0395, 0.973, 0.6393], ["H", "2i", 0.0563, 0.7329, 0.9562], ["H", "2i", 0.0231, 0.1465, 0.8251], ["H", "2i", 0.062, 0.5398, 0.6085], ["H", "2i", 0.1187, 0.5598, 0.79], ["H", "2i", 0.0985, 0.3935, 0.9809], ["H", "2i", 0.1255, 0.0568, 0.9634], ["H", "2i", 0.1507, 0.8289, 0.8087], ["H", "2i", 0.2255, 0.3855, 0.5081], ["H", "2i", 0.2602, 0.7697, 0.666], ["H", "2i", 0.2824, 0.7612, 0.3978], ["H", "2i", 0.3218, 0.0786, 0.5339], ["H", "2i", 0.3602, 0.9201, 0.2767], ["H", "2i", 0.3682, 0.7196, 0.9961], ["H", "2i", 0.4223, 0.3725, 0.4191], ["H", "2i", 0.4219, 0.4612, 0.0884], ["H", "2i", 0.4806, 0.1165, 0.4139], ["H", "2i", 0.5006, 0.1347, 0.0709], ["H", "2i", 0.5208, 0.3771, 0.2266], ["O", "2i", 0.2171, 0.6326, 0.1754], ["O", "2i", 0.2189, 0.1643, 0.2118], ["O", "2i", 0.2673, 0.6529, 0.4086], ["O", "2i", 0.2868, 0.9297, 0.3539], ["O", "2i", 0.3451, 0.3297, 0.7947], ["O", "2i", 0.404, 0.0657, 0.793], ["S", "2i", 0.3486, 0.2, 0.8667]], "relaxed_in": "r²SCAN+rVV10", "starting_structure": "a measured one from the Crystallography Open Database"}, "ground_state": {"method": "r²SCAN+rVV10", "program": "our DFT code", "energy_above_hull_meV_per_atom": 151, "magnetic_order": "none"}, "notes_on_the_results": {"notes": ["The remaining notes are on the crystal's structure and ground state.", "Its volume ends 6% smaller than in the measured structure from which it began. The calculation leaves out thermal and zero-point expansion."]}, "run_times": {"this_property": ["Our DFT code, r²SCAN+rVV10 single point with Bader charges (80 atoms, 72 k-points): 35 s on 16 vCPUs (Intel Xeon)."]}}